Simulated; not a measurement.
{"material": "amorphous As₁₃Se₇₂Te₁₅", "family": "selector and phase-change alloys", "design": {"base": "Se", "second": "As", "second_percent": 13, "third": "Te", "third_percent": 15, "fourth": null, "fourth_percent": 0}, "nominal_atomic_percent": {"As": 13.0, "Se": 72.0, "Te": 15.0}, "method": "One cell of this glass. A learned potential (a NEP) made a melt of about 100 atoms at 1400 K. The DFT code then cooled it on r²SCAN+rVV10's own forces, from 1200 to 300 K at 14 K/ps under 0.3 GPa, at Γ, with large-core PAW datasets, a cutoff of 300 eV, a smearing of 0.15 eV, steps of 10 fs and a loose convergence of the electrons. It then relaxed the atoms and the volume at 0 K, with its usual datasets. One cell's values scatter about the glass's. The load was chosen to bring six trial glasses near their measured densities when a learned potential cooled them. So fast a quench leaves more disorder than a real glass has, and the composition may really crystallise or unmix. The DFT code calculated the cells in r²SCAN+rVV10 at Γ, without spin. A cell counts as relaxed if no force is over 0.15 eV/Å. A learned potential proposes how the ions follow a strain or a field, and directions in which it slides are pinned. That can leave one cell's modulus a fifth too high. The moduli are Voigt's averages, an upper bound. Neighbours are counted within 0.4 Å of the sum of their covalent radii but not across four-membered rings, and their means are over the atoms. The mean bond length averages each kind of bond's median. The formation energy is from the elements' crystals, in the same build and at the same cutoff but on their own k-meshes, with no correction. The electrons' responses are plain r²SCAN's. ε∞ and the Born charges are by perturbation theory, on a shifted 2×2×2 mesh. The spectrum is the DFT code's, of independent electrons on a 2×2×2 mesh, with the empty bands raised by HSE06's shift. Tauc's line is fitted where α is 100,000 to 400,000 per cm. The index is at 1550 nm, from that spectrum alone. The index leaves out the defects' absorption, below the Tauc gap or under 0.25 eV in r²SCAN. From that cut up to the foot of the range of Tauc's fit, or to 0.2 eV above the cut if that is higher, ε₂ is capped by a curve of Tauc's form, (1 − cut/E)², which is scaled to meet the spectrum there, so that ε₂ falls to zero with no step. That shape is a choice. The cut, and the share of ε₂ that the cap keeps, are the whole glass's. A nearly gapless cell's index can be a fifth from the others'. In plain r²SCAN this cell's gap is 1.07 eV at Γ, but 0.96 eV on the spectrum's mesh, so a gap at Γ overstates its band gap.", "check_against_measurements": "None of these values has been checked against measurements.", "atoms_in_the_cell": {"As": 12, "Se": 70, "Te": 15}, "density_g_per_cm3": 4.556, "youngs_modulus_gpa": null, "mean_coordination": 2.124, "mean_bond_length_angstrom": 2.435, "formation_energy_ev_per_atom": 0.048, "static_dielectric_constant": 10.442, "refractive_index": 2.863, "tauc_gap_ev": 1.319, "bulk_modulus_gpa": null, "shear_modulus_gpa": null, "electronic_dielectric_constant": 8.332, "hse06_gap_between_levels_at_gamma_ev": 1.564, "failures": [], "structure_relaxed_by_dft": {"cubic_cell_side_angstrom": 14.487, "positions_angstrom": {"As": [[4.77, 10.888, 1.247], [5.356, 13.965, 3.596], [9.226, 1.998, 13.63], [8.845, 10.807, 5.063], [10.152, 7.927, 7.81], [0.328, 7.928, 2.95], [12.135, 5.504, 1.553], [8.731, 8.857, 10.759], [3.565, 11.902, 9.055], [8.705, 2.107, 4.559], [3.08, 8.392, 5.076], [11.739, 6.696, 3.763]], "Se": [[10.355, 2.454, 7.883], [7.357, 12.207, 10.678], [5.01, 8.433, 10.473], [7.068, 7.57, 9.616], [5.115, 5.554, 6.586], [13.056, 14.398, 2.215], [1.747, 4.174, 7.027], [10.043, 2.473, 10.162], [7.1, 12.471, 8.298], [2.154, 9.072, 11.476], [9.917, 4.315, 13.123], [14.235, 14.258, 0.203], [7.038, 2.902, 6.121], [8.137, 8.204, 13.0], [13.856, 8.45, 14.265], [11.049, 10.847, 6.033], [5.51, 10.47, 3.513], [12.23, 3.373, 2.733], [12.67, 12.171, 2.844], [14.148, 3.843, 4.041], [12.11, 5.176, 7.28], [6.17, 7.238, 1.102], [3.909, 3.918, 7.822], [1.352, 1.329, 9.772], [4.013, 5.444, 12.701], [8.166, 5.011, 6.28], [10.559, 0.125, 7.251], [3.941, 6.338, 10.529], [4.086, 12.092, 4.448], [5.517, 10.831, 7.959], [3.401, 1.953, 10.472], [2.142, 10.341, 7.896], [11.861, 0.57, 5.387], [7.708, 1.961, 10.509], [0.79, 7.652, 5.308], [7.26, 13.963, 5.141], [12.587, 8.829, 3.151], [10.328, 7.151, 10.102], [4.933, 0.476, 9.026], [12.399, 7.499, 7.086], [8.905, 12.894, 3.841], [4.689, 3.092, 3.84], [6.568, 3.924, 10.164], [3.405, 13.895, 7.698], [1.176, 2.256, 3.087], [3.006, 3.232, 2.071], [0.751, 9.566, 9.685], [0.753, 5.465, 12.307], [6.294, 2.856, 14.053], [1.003, 5.931, 8.443], [10.468, 10.301, 8.241], [9.374, 7.389, 3.789], [10.626, 11.185, 14.014], [14.01, 0.87, 6.312], [3.357, 6.484, 3.633], [14.383, 13.196, 7.145], [9.231, 9.595, 2.986], [14.053, 10.697, 13.669], [9.636, 1.706, 1.471], [1.034, 13.624, 10.808], [3.542, 0.76, 14.32], [7.528, 2.386, 2.449], [9.946, 4.248, 4.845], [1.414, 10.065, 2.529], [4.129, 1.08, 4.902], [4.072, 7.566, 7.178], [6.846, 10.96, 0.061], [5.622, 6.23, 3.294], [11.467, 0.828, 13.377], [11.249, 11.597, 11.751]], "Te": [[7.026, 13.485, 14.452], [13.067, 2.083, 11.915], [5.027, 13.969, 12.644], [13.378, 13.29, 9.494], [9.569, 13.373, 11.091], [13.242, 7.08, 12.117], [13.442, 4.85, 9.482], [4.138, 8.49, 0.303], [10.423, 8.653, 14.062], [2.087, 13.575, 1.099], [0.154, 3.457, 13.756], [0.228, 11.551, 4.205], [9.636, 5.481, 0.875], [2.055, 11.074, 13.125], [6.555, 4.866, 12.731]]}}, "notes_on_the_results": {"why_null": "Values of youngs_modulus_gpa, bulk_modulus_gpa and shear_modulus_gpa that aren't known to be sound are left out."}, "run_times": ["melt and quench on a learned NEP in LAMMPS, and an anneal on PET-MAD-S 1.6, of which only 4 hot melts are used here, 6 runs (97 to 103 atoms): 1,239 to 1,748 s each on 4 vCPUs (AMD EPYC).", "r²SCAN+rVV10 dynamics in the DFT code, for one of a quench's four stages, 16 runs (97 to 103 atoms): 175 to 389 s each on one H100.", "r²SCAN+rVV10 relaxation, 4 runs (97 to 103 atoms): 262 to 370 s each on 8 vCPUs (AMD EPYC, Intel Xeon).", "r²SCAN optical spectrum and HSE06 levels in the DFT code, 4 runs (97 to 103 atoms): 133 to 164 s each on 16 vCPUs (AMD EPYC).", "r²SCAN+rVV10 elastic constants in the DFT code, with the ions' moves proposed by the learned potential PET-MAD-S 1.6, 4 runs (97 to 103 atoms): 164 to 351 s each on 16 vCPUs (AMD EPYC).", "r²SCAN response to a field in the DFT code, 4 runs (97 to 103 atoms): 21 to 29 s each on one H100.", "r²SCAN+rVV10 force constants in the DFT code, along moves proposed by the learned potential PET-MAD-S 1.6, 4 runs (97 to 103 atoms): 142 to 310 s each on 16 vCPUs (AMD EPYC, Intel Xeon)."]}